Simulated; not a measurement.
{"property": "adsorption energy", "adsorbate": "GeH4", "adsorbate_name": "germane", "adsorbate_formula": "H4Ge", "surface": "Ir(111), with a quarter layer of O in fcc hollows (2×2)", "series": ["Adsorption of the hydrides of Ge, As, Se and Br on Ir(111), with a quarter layer of O in fcc hollows (2×2), changing the element", "Adsorption of the compounds MH4 on Ir(111), with a quarter layer of O in fcc hollows (2×2), changing the central atom M", "Adsorption of GeH4 on metals with adsorbed O, changing the metal, with its usual cover of O"], "definition": "The energy of the slab with one adsorbate, less those of the relaxed clean slab and the free adsorbate, so that a negative one means binding. It has no zero-point, thermal or spin–orbit term.", "method": "Plane-wave PAW DFT, with a dipole correction and Gaussian smearing of 0.2 eV, extrapolated to none. r²SCAN+rVV10 relaxed the slabs at a cutoff of 570 eV with a shifted 2×2 mesh, and their energies are single points with a shifted 3×3 mesh. rev-vdW-DF2 and vdW-DF2 each relaxed the lowest structure and its references again, with no search of its own (so a looser form may be lower in it) and with the slab scaled to its own lattice, at 510 eV (570 for vdW-DF2). The free adsorbate is in a box, at Γ with 0.01 eV of smearing. The DFT code's cutoffs are the middle of a smooth edge, and its single points have its search for lower electronic states. The slab's runs have no spin.", "slab": "The slab was cut from the bulk crystal, with 4 atomic layers. The lowest 2 are held at the bulk's places. Its cell has 64 Ir and 4 O, and one adsorbate on one side, which is 0.98 per nm².", "search": "The learned potential PET-MAD with D3 and another learned potential proposed poses from 208 starts and 48 further moves. DFT took a few steps in 16 trials, and went on to relax 10. The search was for the whole molecule, and didn't look for its reactions, whose products may lie much lower. Starts were put in contact, so a barrier may lie between the gas and a structure here.", "known_errors": "This sort of face wasn't checked against measurements. On others r²SCAN+rVV10 mostly bound small adsorbates too strongly, with mean errors of 23% for atoms, radicals and CO on bare metals, 31% for other molecules there and 41% on bare conducting compounds. Against the RPA on its own structures, on Cu, Ru, Mo and TiN, r²SCAN+rVV10 bound molecules more strongly by 0.42 eV on average (44%, in 38 cases), and atoms and radicals by 0.45 eV (12%, in 17). rev-vdW-DF2 did so by 21% and 13%. In 70 random cases, two searches that were at least as thorough as this one differed by over 0.05 eV in five (by up to 1.2 eV, or about 50%), and in a sixth only one of them found a minimum with the molecule whole. So a lower structure is missed in a few per cent or more. In 25 cases, 1.3 to 2 times the area moved the energy by 0.02 eV on average (1%), and 0.19 at most. On ten metallic faces two more held layers moved CO's and O's energies by 0.06 eV on average (2%), and by 0.13 at most. ", "adsorption_energy_eV": {"r²SCAN+rVV10": -0.32, "rev-vdW-DF2": -0.24, "vdW-DF2": -0.22}, "agreement": "The 3 functionals agree on the sign. They span 0.10 eV, or 31% of r²SCAN+rVV10's value.", "lower_product_from_another_start": {"about": "So in r²SCAN+rVV10 the whole adsorbate is at best metastable. The barrier to this wasn't calculated and may be high, and other products may lie lower.", "binding": "It is split into GeH2 (bonded to the surface's Ir) and 2 × H (bonded to the surface's Ir). Within the adsorbate 2 Ge–H bonds opened.", "energy_from_the_same_zero_eV": {"r²SCAN+rVV10": -2.55, "rev-vdW-DF2": -2.24, "vdW-DF2": -1.39}}, "in_r²SCAN+rVV10": {"geometry": {"about": "A bond here is a distance within 0.4 Å of the sum of two covalent radii, or 0.3 Å with H.", "binding": "No atom of it is within bonding distance of the surface, and it has no ordinary hydrogen bond.", "pair_that_comes_nearest_to_a_bond_ang": {"adsorbate Ge to surface Ir": 3.91}, "height_of_its_lowest_Ge_over_the_outermost_O_ang": 2.43, "its_most_changed_bonds_free_and_adsorbed_ang": {"Ge–H": [[1.519, 1.524], [1.519, 1.524], [1.519, 1.524], [1.52, 1.523]]}, "largest_move_in_the_slab_but_for_H_ang": {"Ir": 0.01}, "shortest_distance_to_its_periodic_images_ang": 8.36}, "parts_of_the_energy_eV": {"straining_the_slab": 0.0, "straining_the_adsorbate": 0.0, "joining_the_two_in_those_shapes": -0.32}, "rVV10's_term_within_the_whole_eV": -0.22, "bader_charges_e": {"net_on_the_adsorbate's_atoms": 0.01}, "dipole_of_the_free_adsorbate_debye": 0.0, "work_function_clean_and_covered_eV": [5.76, 5.63], "d_band_centre_of_the_clean_site_from_the_fermi_level_eV": {"Ir": -2.52}, "vibrations": {"about": "Harmonic and unscaled. The slab is fixed. Modes against the surface are rough, and those under 100 cm⁻¹ aren't listed.", "free_per_cm": [2177, 2176, 2176, 2163, 942, 941, 822, 820, 820], "adsorbed_per_cm": [2157, 2144, 2142, 2134, 923, 923, 808, 808, 797, 140, 137], "change_of_zero_point_energy_on_adsorption_eV": 0.01}, "structure": {"about": "In Å, from the slab's nearest atom, with z along the outward normal.", "cell_ang": [[10.844, 0.0, 0.0], [-5.422, 9.391, 0.0], [0.0, 0.0, 25.0]], "adsorbate": ["Ge 2.66 1.53 2.43", "H 3.91 2.25 1.94", "H 2.66 0.10 1.91", "H 1.43 2.26 1.91", "H 2.65 1.52 3.96"], "nearest_atoms_of_the_slab": ["O 0.00 0.00 0.00", "O 5.42 0.00 0.00", "O 2.71 4.69 0.00", "Ir 1.42 0.81 -1.20", "Ir 4.01 0.82 -1.20", "Ir 2.71 3.06 -1.20", "Ir 2.71 -1.57 -1.27", "Ir 0.00 3.13 -1.27", "Ir 5.42 3.13 -1.27", "Ir 0.00 -1.64 -1.19"]}}, "as_the_other_functionals_relaxed_it": {"rev-vdW-DF2": {"lattice_longer_by_percent": 0.6, "distance_from_its_Ge_to_Ir_ang": 4.03}, "vdW-DF2": {"lattice_longer_by_percent": 4.0, "distance_from_its_Ge_to_Ir_ang": 4.22}}, "orbital_levels_from_the_vacuum_eV": {"about": "An empty level within 1.2 eV of the vacuum is left out.", "r²SCAN+rVV10": {"free_adsorbate": {"highest_filled": -8.66}}}, "runs_below": "They are those on the slab with its adsorbate, and any that ran out of memory. The references' had like inputs, and are left out with their warnings. The first steps were stopped after six on purpose, which the DFT code can call a failure.", "run_times": ["relaxations with a learned potential, and not DFT (73 atoms): 19 s on one shared H100.", "search for poses with the learned potential PET-MAD-S 1.6.0 and D3 (73 atoms): 1,149 s on 16 vCPUs (AMD EPYC).", "r²SCAN+rVV10 first steps from several poses in the DFT code, 5 runs (73 atoms): 330 to 1,805 s each on 8 vCPUs (AMD EPYC, Intel Xeon).", "r²SCAN+rVV10 relaxation, 8 runs (73 atoms): 147 to 980 s each on 8 vCPUs (AMD EPYC, Intel Xeon).", "r²SCAN+rVV10 forces at displaced structures, for vibrations, in the DFT code (73 atoms): 2,010 s on 8 vCPUs (AMD EPYC).", "r²SCAN+rVV10 single point, 2 runs (73 atoms): 385 to 477 s each on 8 vCPUs (AMD EPYC).", "rev-vdW-DF2 relaxation, 2 runs (73 atoms): 98 to 179 s each on 8 vCPUs (AMD EPYC, Intel Xeon).", "rev-vdW-DF2 single point, 2 runs (73 atoms): 111 to 185 s each on 8 vCPUs (AMD EPYC, Intel Xeon).", "vdW-DF2 relaxation, 2 runs (73 atoms): 158 to 551 s each on 8 vCPUs (AMD EPYC, Intel Xeon).", "vdW-DF2 single point, 2 runs (73 atoms): 226 to 267 s each on 8 vCPUs (Intel Xeon)."]}